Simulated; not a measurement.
{"material": "amorphous Al₀.₆Si₀.₄O₁.₇ on monolayer MoTe₂", "family": "amorphous insulators on monolayer channels", "design": {"channel": "MoTe2", "host": "Al", "guest": "Si", "share": 0.4, "nitrogen": 0}, "what": "one cell of amorphous Al₀.₆Si₀.₄O₁.₇", "formula": "Al26O73Si17", "method": "Quenched from the melt with the learned potential PET-MAD, which also gave the vibrations, and relaxed with its cell in r²SCAN (our DFT code). The gap with vibrations is from one snapshot, so its difference from the gap at rest is noisy. A gap is at Γ. It passes over one filled level for every 20 anions, and up to as many empty ones that are spread over fewer than ten atoms. The optical permittivity is from r²SCAN in VASP.", "check_against_measurements": {"summary": "This method failed its check, against 20 barriers for holes by photoemission on MoS₂ and WS₂ of one or more layers. A change of insulator was 1.31 eV off (root mean square), where 0.5 was allowed and predicting no change gives 1.28. The values were 1.0 eV off, and the worst, one each of TiO₂ and ZnO, 2.5 eV. Three changes of channel on silica were 0.95 eV off, against 0.57. Six conduction edges by internal photoemission were from 0.4 eV too low to 1.4 eV too high. These figures are from before hydrogen was tethered to the anions in the melt. The channel's gap, which the barrier for electrons subtracts, is unchecked, as are the density, the permittivity and the bonds.", "properties": {}}, "caveats": ["By our own rule, a cell is partly crystallised if its cations' strongest Bragg peak is over half a perfect crystal's. Glassy ones have 0.15 to 0.4 of it, and some lie between.", "The hybrid's gaps of these glasses can miss those of real films by about 2 eV either way. Silica's is 9.9 eV against a measured 8.9 (Afanas'ev and Stesmans, 2000)."], "quench_ps": 13.8, "partly_crystallised": false, "density_g_cm3": 2.478, "optical_permittivity_zz": 2.345, "gap_ev": {"r2scan": 5.022, "hse06": 6.112, "dielectric_dependent_pbe0": 8.668, "dielectric_dependent_pbe0_with_vibrations": 8.365}, "cations": {"Al": {"anions_around": 4.192, "median_bond_angstrom": 1.789}, "Si": {"anions_around": 4.0, "median_bond_angstrom": 1.618}}, "largest_force_left_ev_angstrom": 0.043, "structure_from_learned_potential": {"lattice_angstrom": [[11.64, 0.0, 0.0], [0.0, 11.64, 0.0], [0.0, 0.0, 11.64]], "sites_fractional": [["O", 0.2405, 0.813, 0.4198], ["O", 0.2096, 0.2966, 0.8443], ["O", 0.5197, 0.3534, 0.0443], ["O", 0.856, 0.1144, 0.0367], ["O", 0.6528, 0.9927, 0.0036], ["O", 0.8634, 0.0256, 0.2546], ["O", 0.9259, 0.8368, 0.4039], ["Si", 0.0253, 0.5041, 0.2946], ["O", 0.6821, 0.1396, 0.1733], ["O", 0.5658, 0.567, 0.4832], ["O", 0.6725, 0.7188, 0.9016], ["O", 0.0557, 0.8838, 0.2037], ["O", 0.6911, 0.3611, 0.8346], ["O", 0.2688, 0.4515, 0.6522], ["Al", 0.0509, 0.2963, 0.5635], ["O", 0.2354, 0.3743, 0.0957], ["Si", 0.1599, 0.5241, 0.607], ["Al", 0.1965, 0.413, 0.9619], ["O", 0.1494, 0.4565, 0.3145], ["O", 0.3179, 0.027, 0.5216], ["O", 0.9914, 0.243, 0.4242], ["Si", 0.2714, 0.1301, 0.5954], ["Si", 0.4993, 0.2532, 0.668], ["Al", 0.4017, 0.5989, 0.9344], ["Si", 0.3667, 0.9676, 0.1531], ["O", 0.7798, 0.6148, 0.1688], ["Al", 0.2429, 0.365, 0.2423], ["O", 0.0789, 0.4955, 0.9221], ["O", 0.4248, 0.8296, 0.1747], ["Al", 0.902, 0.6976, 0.4407], ["Al", 0.9553, 0.6181, 0.7159], ["Al", 0.3178, 0.3855, 0.7731], ["O", 0.8841, 0.2479, 0.2178], ["O", 0.7568, 0.4462, 0.5845], ["Si", 0.1161, 0.1694, 0.3828], ["O", 0.3139, 0.4843, 0.8901], ["Al", 0.3258, 0.9343, 0.4078], ["O", 0.0794, 0.0399, 0.3774], ["O", 0.5725, 0.1475, 0.7157], ["O", 0.5817, 0.4988, 0.26], ["Si", 0.7063, 0.1067, 0.6848], ["O", 0.9595, 0.3132, 0.9527], ["Al", 0.7823, 0.0207, 0.9373], ["O", 0.7577, 0.2858, 0.398], ["O", 0.0079, 0.6421, 0.3303], ["Al", 0.9755, 0.7906, 0.956], ["O", 0.47, 0.8669, 0.3964], ["O", 0.9902, 0.5048, 0.1595], ["O", 0.5315, 0.8803, 0.6922], ["Si", 0.5331, 0.8406, 0.2737], ["Al", 0.3349, 0.697, 0.1316], ["Al", 0.4799, 0.4456, 0.1516], ["Al", 0.7894, 0.7873, 0.8429], ["O", 0.673, 0.5841, 0.719], ["O", 0.0642, 0.4403, 0.5518], ["O", 0.2026, 0.6054, 0.5023], ["O", 0.7697, 0.069, 0.8005], ["Si", 0.5967, 0.6344, 0.8258], ["O", 0.1031, 0.8661, 0.9666], ["O", 0.4207, 0.5779, 0.0948], ["Al", 0.7153, 0.5977, 0.5516], ["Al", 0.2511, 0.8473, 0.9239], ["O", 0.7739, 0.6197, 0.4062], ["O", 0.368, 0.2238, 0.6289], ["O", 0.6451, 0.7622, 0.5411], ["O", 0.8558, 0.8851, 0.9416], ["Al", 0.7563, 0.446, 0.7363], ["Al", 0.4748, 0.507, 0.3719], ["O", 0.3911, 0.7327, 0.5714], ["O", 0.8774, 0.65, 0.5883], ["O", 0.1962, 0.2308, 0.2941], ["O", 0.8593, 0.5207, 0.9823], ["O", 0.6168, 0.9347, 0.2239], ["Si", 0.2949, 0.6979, 0.4686], ["O", 0.2716, 0.9484, 0.0531], ["Al", 0.5182, 0.7172, 0.4673], ["O", 0.467, 0.0533, 0.1144], ["Si", 0.6556, 0.8727, 0.6326], ["O", 0.3183, 0.7241, 0.9814], ["O", 0.9194, 0.4348, 0.352], ["Si", 0.8219, 0.1284, 0.1765], ["O", 0.5929, 0.7223, 0.3052], ["O", 0.3115, 0.9978, 0.2728], ["O", 0.5584, 0.3172, 0.5618], ["Si", 0.1239, 0.1911, 0.7877], ["O", 0.2049, 0.6936, 0.193], ["Si", 0.8919, 0.5833, 0.0999], ["O", 0.3917, 0.6401, 0.3804], ["O", 0.9022, 0.4783, 0.7769], ["Al", 0.1169, 0.9675, 0.0904], ["O", 0.4639, 0.6813, 0.8012], ["Al", 0.5635, 0.3787, 0.9057], ["O", 0.6904, 0.0015, 0.5906], ["O", 0.3887, 0.4128, 0.2796], ["O", 0.0725, 0.1048, 0.1071], ["O", 0.1008, 0.6079, 0.6989], ["O", 0.2065, 0.1045, 0.7141], ["Al", 0.6893, 0.6046, 0.2832], ["Al", 0.9727, 0.9487, 0.3213], ["Si", 0.881, 0.3027, 0.3459], ["Al", 0.7063, 0.3128, 0.534], ["O", 0.7698, 0.213, 0.624], ["Al", 0.9958, 0.1763, 0.0013], ["O", 0.0358, 0.2526, 0.7013], ["O", 0.464, 0.3369, 0.7822], ["Si", 0.9523, 0.4432, 0.9102], ["O", 0.7604, 0.8341, 0.7111], ["O", 0.2978, 0.8591, 0.7873], ["O", 0.5453, 0.5319, 0.9072], ["Si", 0.6058, 0.0342, 0.1238], ["Al", 0.0666, 0.7331, 0.2133], ["O", 0.9691, 0.7052, 0.0841], ["O", 0.1718, 0.2011, 0.5152], ["Al", 0.4105, 0.7996, 0.714], ["O", 0.0626, 0.1162, 0.8825], ["O", 0.9256, 0.7117, 0.8351]]}, "structure_after_r2scan": {"lattice_angstrom": [[11.609, 0.027, -0.128], [0.027, 11.73, -0.095], [-0.128, -0.095, 11.549]], "sites_fractional": [["O", 0.2401, 0.8151, 0.4212], ["O", 0.2125, 0.2969, 0.8425], ["O", 0.5223, 0.3554, 0.0432], ["O", 0.8533, 0.1143, 0.0342], ["O", 0.6523, 0.9872, 0.0054], ["O", 0.8653, 0.0261, 0.252], ["O", 0.9283, 0.8355, 0.3998], ["Si", 0.0244, 0.5034, 0.2954], ["O", 0.681, 0.1373, 0.1747], ["O", 0.5659, 0.5685, 0.485], ["O", 0.6731, 0.7222, 0.9023], ["O", 0.057, 0.8832, 0.2039], ["O", 0.6937, 0.3645, 0.8335], ["O", 0.2708, 0.453, 0.6505], ["Al", 0.0542, 0.3004, 0.5611], ["O", 0.2409, 0.3724, 0.0955], ["Si", 0.1615, 0.5269, 0.6074], ["Al", 0.2007, 0.4119, 0.9611], ["O", 0.1491, 0.4548, 0.3149], ["O", 0.3221, 0.0307, 0.5219], ["O", 0.9925, 0.2451, 0.4214], ["Si", 0.2725, 0.1332, 0.5947], ["Si", 0.5, 0.2567, 0.6678], ["Al", 0.4017, 0.5987, 0.9345], ["Si", 0.3666, 0.9664, 0.1536], ["O", 0.777, 0.6149, 0.1657], ["Al", 0.2432, 0.3637, 0.2432], ["O", 0.0796, 0.4915, 0.9252], ["O", 0.4235, 0.8293, 0.1745], ["Al", 0.9016, 0.6989, 0.4412], ["Al", 0.9572, 0.6153, 0.7176], ["Al", 0.3194, 0.3839, 0.7709], ["O", 0.8826, 0.248, 0.2154], ["O", 0.7552, 0.4456, 0.5838], ["Si", 0.1159, 0.1707, 0.3799], ["O", 0.315, 0.4834, 0.8894], ["Al", 0.3261, 0.9345, 0.4089], ["O", 0.0806, 0.0417, 0.3769], ["O", 0.5702, 0.1491, 0.7147], ["O", 0.5806, 0.4992, 0.2604], ["Si", 0.7028, 0.1059, 0.6838], ["O", 0.956, 0.3121, 0.953], ["Al", 0.7793, 0.0163, 0.9373], ["O", 0.7585, 0.2865, 0.3972], ["O", 0.0083, 0.6407, 0.3326], ["Al", 0.9744, 0.7883, 0.9597], ["O", 0.4703, 0.8661, 0.3983], ["O", 0.9876, 0.5033, 0.1592], ["O", 0.5354, 0.8767, 0.7], ["Si", 0.5331, 0.8401, 0.2752], ["Al", 0.3324, 0.6954, 0.1325], ["Al", 0.4768, 0.4444, 0.1516], ["Al", 0.7902, 0.785, 0.8418], ["O", 0.6742, 0.5858, 0.7207], ["O", 0.0649, 0.4434, 0.55], ["O", 0.2024, 0.6099, 0.5051], ["O", 0.7659, 0.0676, 0.8012], ["Si", 0.5966, 0.6353, 0.8276], ["O", 0.1018, 0.8629, 0.9667], ["O", 0.4186, 0.5769, 0.096], ["Al", 0.7164, 0.5972, 0.5499], ["Al", 0.2492, 0.845, 0.9239], ["O", 0.7734, 0.6213, 0.4047], ["O", 0.3656, 0.2302, 0.6317], ["O", 0.6455, 0.7625, 0.5414], ["O", 0.8561, 0.8836, 0.943], ["Al", 0.7561, 0.449, 0.7364], ["Al", 0.4751, 0.5083, 0.3723], ["O", 0.3928, 0.7351, 0.5725], ["O", 0.8786, 0.6496, 0.5886], ["O", 0.1952, 0.2307, 0.2918], ["O", 0.8584, 0.52, 0.9793], ["O", 0.6172, 0.9327, 0.2271], ["Si", 0.2943, 0.7, 0.4693], ["O", 0.2702, 0.9472, 0.0522], ["Al", 0.5175, 0.7174, 0.4675], ["O", 0.4666, 0.0502, 0.1157], ["Si", 0.6558, 0.872, 0.6345], ["O", 0.3159, 0.722, 0.9813], ["O", 0.9183, 0.4355, 0.3508], ["Si", 0.8215, 0.128, 0.1746], ["O", 0.5901, 0.7208, 0.3044], ["O", 0.3115, 0.9971, 0.2736], ["O", 0.5575, 0.3161, 0.5599], ["Si", 0.1248, 0.1928, 0.7853], ["O", 0.2035, 0.693, 0.1943], ["Si", 0.89, 0.5832, 0.0992], ["O", 0.3901, 0.6407, 0.3807], ["O", 0.9043, 0.4771, 0.775], ["Al", 0.1164, 0.9658, 0.0911], ["O", 0.4627, 0.6803, 0.8025], ["Al", 0.568, 0.3825, 0.9065], ["O", 0.6837, 0.9997, 0.5898], ["O", 0.3891, 0.4123, 0.2815], ["O", 0.0705, 0.102, 0.104], ["O", 0.1034, 0.6083, 0.7027], ["O", 0.2074, 0.106, 0.7117], ["Al", 0.6876, 0.6051, 0.2797], ["Al", 0.9738, 0.9486, 0.3205], ["Si", 0.8803, 0.3045, 0.344], ["Al", 0.7059, 0.3111, 0.5334], ["O", 0.7665, 0.2092, 0.6227], ["Al", 0.993, 0.1748, 0.9981], ["O", 0.0371, 0.2556, 0.6977], ["O", 0.4679, 0.3415, 0.7819], ["Si", 0.9524, 0.4407, 0.9103], ["O", 0.7654, 0.8371, 0.7107], ["O", 0.2982, 0.8586, 0.7887], ["O", 0.5482, 0.5348, 0.9098], ["Si", 0.6059, 0.03, 0.1261], ["Al", 0.0661, 0.7336, 0.2181], ["O", 0.967, 0.7039, 0.0872], ["O", 0.1739, 0.2044, 0.5133], ["Al", 0.4119, 0.7999, 0.7174], ["O", 0.0626, 0.1197, 0.8782], ["O", 0.925, 0.708, 0.8374]]}, "run_times": ["r²SCAN and HSE06 on the channel in our DFT code, 2 runs (3 to 12 atoms): 17 to 235 s each on 16 vCPUs (AMD EPYC, Intel Xeon).", "melt, quench and vibrations of the glass with PET-MAD, 6 runs (116 atoms): 2,317 to 2,415 s each on 4 vCPUs (AMD EPYC).", "r²SCAN relaxation of the glass in our DFT code, 6 runs (116 atoms): 118 to 211 s each on 16 vCPUs (AMD EPYC, Intel Xeon).", "levels of the glass in our DFT code, once with HSE06 and twice with dielectric-dependent PBE0, 6 runs (116 atoms): 167 to 314 s each on 16 vCPUs (AMD EPYC, Intel Xeon).", "melt and quench of the film with PET-MAD, 16 runs (174 atoms): 2,805 to 3,688 s each on 4 vCPUs (AMD EPYC).", "relaxation of the sheet on the film with PET-MAD and D3, 16 runs (210 atoms): 420 to 1,103 s each on 4 vCPUs (AMD EPYC, Intel Xeon).", "r²SCAN+rVV10 relaxation of the stack in our DFT code, 16 runs (210 atoms): 87 to 347 s each on 16 vCPUs (AMD EPYC, Intel Xeon)."]}